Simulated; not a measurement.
{"formula": "Sr2YNbO6", "space_group": "Fm-3m", "property": "spin–orbit splittings at the band edges", "method": {"name": "r²SCAN with spin–orbit coupling", "program": "dft", "known_error": "In our tests on 11 semiconductors with no atom heavier than tellurium, r²SCAN's split-off energies were typically 5% under the measured ones (in Carrier and Wei, arXiv:cond-mat/0403409), while its gaps are usually too narrow, and its spin splittings have had only one test against measurement (Sakano et al., arXiv:1205.3005)."}, "notes": ["The bands, and so the gap, were made self-consistent with spin–orbit coupling, with no atom moved.", "The crystal has an inversion, which with time reversal keeps every level twofold, so no band's spins are split.", "The remaining notes are on the crystal's structure and ground state.", "In a wide-gap oxide of Ti, V, Nb, Ta, Mo or W, the gap in r²SCAN is typically 0 to 15% below the measured edge of absorption, by our tests."], "structure": {"cell": {"a": 8.344}, "sites": [["Sr", "8c", 0.25, 0.25, 0.25], ["Y", "4a", 0, 0, 0], ["Nb", "4b", 0.5, 0.5, 0.5], ["O", "24e", 0.263, 0, 0]], "relaxed_in": "r²SCAN", "starting_structure": "a calculated one from the Materials Project"}, "values": {"r²SCAN_gap_without_the_coupling_eV": 3.55, "r²SCAN_gap_with_the_coupling_eV": 3.52, "valence_top_at": "Γ", "conduction_bottom_at": "Γ", "valence_split_off_energy_eV": 0.018, "valence_spin_splitting_meV": 0, "valence_spin_splitting_coefficient_α_eV_Å": 0, "conduction_split_off_energy_eV": 0.086, "conduction_spin_splitting_meV": 0, "conduction_spin_splitting_coefficient_α_eV_Å": 0}, "measured": ["Measured on Sr2YNbO6 (P21/c): band gap 3.9 eV (powder, diffuse reflectance)."], "ground_state": {"method": "r²SCAN", "program": "dft", "energy_above_hull_meV_per_atom": 69, "magnetic_order": "none"}, "notes_on_the_results": {"notes": ["Without the coupling, the valence edge at Γ is a threefold level. With it, the edge there is fourfold, counting spins, and a twofold level lies 18 meV lower, which is the split-off energy.", "Without the coupling, the conduction edge at Γ is a threefold level. With it, the edge there is fourfold, counting spins, and a twofold level lies 86 meV higher, which is the split-off energy.", "The remaining notes are on the crystal's structure and ground state.", "The crystal lies 69 meV per atom above another structure of this formula, a measured one (COD 2100265) in space group P2_1/c."]}, "run_times": {"this_property": ["r²SCAN+SOC single point with band energies (10 atoms, 4×4×4 k-mesh, with a search for the band edges over many further k-points): 8 s on 16 vCPUs (AMD EPYC)."]}}